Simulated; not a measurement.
{"formula": "Na3Ca2MoO6", "space_group": "C2/m", "property": "orbital make-up of the electronic states", "method": {"name": "r²SCAN+U (U = 2.7 eV on Mo), with Löwdin's projections of the states", "program": "our DFT code", "known_error": "In our tests on eleven compounds of Cr to Ni, VASP's U, which acts on other orbitals than our DFT code's, gave the d states 1 to 9 points more of the valence edge, in one made the lowest empty state another band's, and moved the d states' centre up by up to 0.4 eV and the anion's p down by up to 0.6 in the five where those were compared, while another choice of orbitals often changes a share by 10 to 60% of itself."}, "notes": ["Our DFT code projects the states on free atoms' orbitals, made orthogonal by Löwdin's method, and our own script averages over energy, so counts and shares are approximate.", "A shell's centre is the mean energy of the middle 80% of its filled states, over all its element's atoms, and its marks are the means around their 10% and 90% points. Its count includes its share of the bonds, so a formally empty shell has one too.", "What a shell has below the lowest energy that is counted, as in the 2s bands of N, O and F, is left out, so its count can be short.", "Energies are from the valence-band top, and states are counted down to −12 eV. A shell may have gaps between its marks, so its centre is a mean and needn't be a level. Weight in a distant band can pull a mark far out, and the centre too.", "The U lowers the filled states of the shell that it acts on and raises the empty ones, so these figures depend on its size.", "The shares of the highest filled and the lowest empty state are means over any states that are degenerate with them. Those within 0.3 eV can differ, since a flatter band nearby can outweigh that state.", "The rest of the states lies in shells that aren't named, such as most elements' outer s, or in no orbital, as between the atoms. Most metals' empty p shells aren't projected on, so their neighbours' counts and shares take in part of that weight.", "The empty d shell of Ca is projected on for the shares, and not for the counts.", "The d shell of Ca is wide enough to take in part of the neighbours' states, so its weight in the filled states can be too high.", "The remaining notes are on the crystal's structure and ground state.", "The gap in r²SCAN+U may be too narrow, but a U on Mo or W can also open a gap in a crystal that is really a metal.", "r²SCAN+U can choose the wrong magnetic order, or give one to a crystal that really has none.", "A U can give moments to a compound with one d electron that really has none, as it does the metal SrVO₃, and VO₂, whose ions really pair."], "caution": "The crystal's structure or ground state is in some doubt; see the notes after the results.", "values": {"filled_shells": {"Mo 4d": {"electrons_per_atom": 3.5, "centre_eV": -4.62, "lower_mark_eV": -5.5, "upper_mark_eV": -1.0}, "O 2p": {"electrons_per_atom": 5.2, "centre_eV": -3.07, "lower_mark_eV": -5.0, "upper_mark_eV": -1.9}}, "shares_within_0.3_eV_of_the_valence_band_top_percent": {"O 2p": 47, "Mo 4d": 45, "Ca 3d": 2, "the rest": 6}, "shares_within_0.3_eV_of_the_conduction_band_bottom_percent": {"Mo 4d": 64, "O 2p": 28, "Ca 3d": 2, "the rest": 6}, "shares_of_the_highest_filled_state_percent": {"O 2p": 48, "Mo 4d": 45, "Ca 3d": 2, "the rest": 5}, "shares_of_the_lowest_empty_state_percent": {"Mo 4d": 64, "O 2p": 25, "Ca 3d": 3, "the rest": 9}}, "structure": {"cell": {"a": 5.689, "b": 9.881, "c": 5.72, "beta": 109.45}, "sites": [["Na", "2a", 0, 0, 0], ["Na", "4g", 0, 0.3333, 0], ["Ca", "4h", 0, 0.1698, 0.5], ["Mo", "2d", 0, 0.5, 0.5], ["O", "4i", 0.2864, 0, 0.7], ["O", "8j", 0.2216, 0.3519, 0.7167]], "relaxed_in": "r²SCAN+U (U = 2.7 eV on Mo)", "starting_structure": "a calculated one from the Alexandria database"}, "ground_state": {"method": "r²SCAN+U", "program": "our DFT code", "energy_above_hull_meV_per_atom": 2, "magnetic_order": "antiferromagnetic"}, "notes_on_the_results": {"notes": ["The remaining notes are on the crystal's structure and ground state.", "The electrons with a U may settle in several states, and this is the lowest that a search found in this cell."]}, "run_times": {"this_property": ["Our DFT code, r²SCAN+U single point with density of states, 2 runs (24 atoms, 75 k-points, 864-point k-mesh for the density of states, spin-polarised): 2.9 to 3.5 min each on 16 vCPUs (Intel Xeon).", "Of these, the runs added for the analysis of the shells (methods run: r²SCAN+U) used 57 vCPU-minutes.", "Of these, the runs added for the analysis of the band edges (methods run: r²SCAN+U) used 46 vCPU-minutes.", "A calculation may also rest on runs that weren't added for it."]}}